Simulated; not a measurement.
{"formula": "AgBiCr2O8", "space_group": "I-4", "property": "point defect", "of": {"defect": "Sn on Bi's site"}, "method": {"name": "r²SCAN supercell at one k-point, searched from several starting structures in PBEsol, relaxed in VASP, given its energies by single points in our DFT code, corrected for its size, and set against HSE06's band edges", "program": "VASP 6.6.1 for the supercells' structures, with our DFT code for their energies, our DFT code for the band edges and the permittivity, and pydefect 0.10.1 for the correction", "known_error": "Twenty donors' levels were 0.15 eV from measured ones on average, but the seven deeper than 0.1 eV were 0.4 off and the worst 1.4; formation energies were 0.5 eV off for Schottky and Frenkel pairs, nearly all in halides, and a like calculation of neutral oxygen vacancies was 0.8 eV off. All those tests but the oxygen vacancies' had VASP's energies for the supercells, and not our DFT code's. The cells weren't relaxed again in our DFT code, which would usually change the energies only slightly."}, "notes": ["Only the nearest neighbours are listed, so longer bonds may be left out. In such a compound of Bi and Cr, HSE06's gap may be too wide as well as too narrow, and the levels' depths err with it. The edges' error also passes into the formation energies of charged states, and of those with a shallow or localised carrier.", "The remaining notes are on the crystal's structure and ground state.", "The gap in r²SCAN is typically 20 to 30% too narrow, by our tests.", "With spin–orbit coupling a gap in r²SCAN is usually too narrow, so it needn't be nearer the real one than the gap without."], "caution": "Some of these results are doubtful; see the notes after them.", "structure": {"cell": {"a": 5.069, "c": 11.626}, "sites": [["Ag", "2a", 0, 0, 0], ["Bi", "2c", 0, 0.5, 0.25], ["Cr", "2b", 0, 0, 0.5], ["Cr", "2d", 0, 0.5, 0.75], ["O", "8g", 0.1232, 0.2398, 0.4201], ["O", "8g", 0.1295, 0.7435, 0.8259]], "relaxed_in": "r²SCAN", "starting_structure": "a measured one from the Crystallography Open Database"}, "values": {"host_band_gap_eV": 2.54, "stable_charges": [1], "further_charges_may_be_stable": true, "transition_levels": [], "formation_energy_with_fermi_level_at_valence_band_top_eV": {"+1": 0.32}, "formation_energy_with_fermi_level_in_mid_gap_eV": 1.59, "growth_for_these_energies": {"chemical_potentials_from_elements_at_0_K_eV": {"Sn": -4.39, "Bi": -2.68}, "in_equilibrium_with": ["solid Ag₂CrO₄ from the Materials Project", "solid Bi₆Cr₂O₁₅ from the Materials Project", "solid CrO₂ from the Materials Project", "solid SnO₂ from the Materials Project"]}}, "ground_state": {"method": "r²SCAN", "program": "our DFT code", "energy_above_hull_meV_per_atom": 0, "magnetic_order": "none"}, "notes_on_the_results": {"notes": ["By its imaginary polar vibration the perfect crystal would distort at 0 K, and these numbers are for the undistorted form.", "Charges from +1 to −1 were calculated, in a supercell of 60 atoms whose images lie 9.9 Å apart. There, at one mean-value k-point, away from Γ, VASP relaxed nine defect structures with PBEsol, and then, with r²SCAN, the best at each charge that the defect held. A relaxation stops, often at its first step in the second functional, once it is predicted to gain under 4 meV more in the first or 8 meV in the second, and that gain is counted. One that runs out of steps may have up to 50 meV left. The size correction (after Kumagai and Oba) uses a static permittivity taken as 139 to over 200 by axis. In our DFT code's perturbation theory with r²SCAN a polar vibration is imaginary, at 24i cm⁻¹, so the crystal has no static permittivity of its own, and that vibration is taken as real and very soft.", "Aligned by the mean electrostatic potential, HSE06's valence-band top lies 0.71 eV below r²SCAN's, and its conduction-band bottom 0.32 eV above r²SCAN's, whose gap is 1.52 eV with the supercell's settings. These values leave out spin–orbit coupling, which narrows the ground state's gap by 0.21 eV. Unless it is said below, a deep level stays put while those edges move, so its depth changes by that edge's shift.", "The formation energies and levels are from single points in our DFT code with r²SCAN, at the same k-point, on the structures that VASP relaxed: the perfect cell's and the defect's at charges of +1, 0 and −1, and also as the trapped electron distorts it. The elements' energies are our DFT code's too, as the chemical potentials are. The structures, the spins and the orbitals that decide which states count are VASP's. So are r²SCAN's own gap and band edges above.", "At a charge of −1, it has 8 O at 2.43 to 2.51 Å, where Bi had 8 O at 2.45 Å. At a charge of +1, it has 6 O at 2.08 to 2.13 Å, where Bi had 8 O at 2.45 Å (of which 2 O are now 3.10 Å away), and lies 0.5 Å off the site.", "By these energies the crystal can't form from O₂ at 1000 K and 1 bar (−1.10 eV for O), so the growth that needs the least of that gas is taken, whether or not it is the best.", "These further numbers aren't settled. The distortion that traps the electron costs 0.48 eV, so that its light would peak at 1.64 eV.", "At a charge of −1, but for the move of the conduction-band bottom to HSE06's, electrons are bound hardly more deeply than in the perfect crystal, if at all, and may lie on the host. So that charge isn't counted. Whether a charge more negative than +1 is stable isn't known, since that turns on an energy that this method can't give.", "These numbers aren't settled, and are only for information. With the Fermi level at the valence-band top, the formation energy came out at 2.43 eV at a charge of 0 and 4.08 eV at −1. Counted from the valence-band top, the runs put the level (+1/−1) at 1.88 eV."]}, "run_times": {"this_property": ["Our DFT code, r²SCAN single point (12 atoms, 75 k-points): 8 s on 4 vCPUs (Intel Xeon).", "Our DFT code, HSE06 single point with band energies (12 atoms, 75 k-points, bands at 5 k-points): 2.1 min on 16 vCPUs (Intel Xeon).", "Our DFT code, r²SCAN single point with band energies (12 atoms, 128 k-points, bands at 4 k-points): 11 s on 4 vCPUs (Intel Xeon).", "Our DFT code, r²SCAN DFPT Γ-point phonons, permittivity and Born charges with their ground state (12 atoms, 128 k-points, further k-points of its own for the field's response): 30 s on 16 vCPUs (AMD EPYC).", "Our DFT code, r²SCAN DFPT Γ-point phonons with their ground state (12 atoms, 432 k-points): 62 s on 16 vCPUs (AMD EPYC).", "pydefect, finite-size charge corrections, 16 runs: 2 to 4 s each on 4 vCPUs (AMD EPYC), summing to 44 s.", "Our DFT code, r²SCAN single point, 5 runs (60 atoms, 1 k-point): from 32 s to 60 s (spin-polarised) on 4 vCPUs (Intel Xeon), summing to 3.9 min.", "Our DFT code, r²SCAN single point with band energies (12 atoms, 128 k-points, bands at 15 k-points): 25 s on 4 vCPUs (Intel Xeon).", "Its runs, timed or not, include those on the perfect crystal, and any on an element, but not those behind its hull of competing phases."]}}